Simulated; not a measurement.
{"formula": "ScAlB4", "space_group": "Pbam", "property": "electric field gradients and quadrupole couplings", "method": {"name": "r²SCAN", "program": "dft", "known_error": "In our tests on 74 crystals, 83 quadrupole couplings of various elements lay typically 10% from the measured ones, and within 25% four times in five, though small ones can be far off."}, "notes": ["The gradients are for atoms at rest. Vzz is the tensor's principal value of largest size. A coupling is the size of eQVzz/h, for the isotope's tabulated quadrupole moment Q (Stone, IAEA, INDC(NDS)-0833, 2021). A site's number counts its element's sites in the structure's order."], "caution": "Some of these results are doubtful; see the notes after them.", "structure": {"cell": {"a": 5.827, "b": 11.287, "c": 3.407}, "sites": [["Sc", "4g", 0.1323, 0.1502, 0], ["Al", "4g", 0.1396, 0.4098, 0], ["B", "4h", 0.0232, 0.6948, 0.5], ["B", "4h", 0.1163, 0.5487, 0.5], ["B", "4h", 0.1309, 0.9694, 0.5], ["B", "4h", 0.2056, 0.8126, 0.5]], "relaxed_in": "r²SCAN", "starting_structure": "a calculated one from the Open Quantum Materials Database"}, "values": {"sites": {"Sc": {"Vzz_1e21_V_per_m2": -1.11, "asymmetry": 0.29, "isotope": "45Sc", "quadrupole_coupling_size_MHz": 5.91, "highest_NQR_line_MHz": 1.26}, "Al": {"Vzz_1e21_V_per_m2": 0.35, "asymmetry": 0.36, "Vzz_axis": "along c", "isotope": "27Al", "quadrupole_coupling_size_MHz": 1.22, "highest_NQR_line_MHz": 0.358}, "B1": {"Vzz_1e21_V_per_m2": 1.11, "asymmetry": 0.94, "isotope": "11B", "quadrupole_coupling_size_MHz": 1.09, "highest_NQR_line_MHz": 0.619}, "B2": {"Vzz_1e21_V_per_m2": 1.23, "asymmetry": 0.14, "isotope": "11B", "quadrupole_coupling_size_MHz": 1.21, "highest_NQR_line_MHz": 0.608}, "B3": {"Vzz_1e21_V_per_m2": 1.22, "asymmetry": 0.94, "isotope": "11B", "quadrupole_coupling_size_MHz": 1.19, "highest_NQR_line_MHz": 0.68}, "B4": {"Vzz_1e21_V_per_m2": -0.97, "asymmetry": 0.62, "isotope": "11B", "quadrupole_coupling_size_MHz": 0.955, "highest_NQR_line_MHz": 0.507}}}, "ground_state": {"method": "r²SCAN", "program": "dft", "energy_above_hull_meV_per_atom": 0, "magnetic_order": "none"}, "notes_on_the_results": {"notes": ["By Löwdin's projections, Al's p orbital along the axis of Vzz holds 0.47 electrons, and the two across it 0.58 each on average. These counts move charge from anions to cations, so they compare only between sites with like neighbours, and to about 0.03 electron. In our tests an imbalance of under 0.2 electron followed the gradient poorly.", "At Sc, B1, B2, B3 and B4, a coarser mesh of k-points may change the gradient by up to a quarter, or by 0.04 × 10²¹ V/m² where it is small.", "Where the asymmetry is near 1, Vzz's sign and axis say little."]}, "run_times": {"this_property": ["r²SCAN single point with electric field gradients, 2 runs (24 atoms): 7 s (360 k-points) and 13 s (832 k-points) on 16 vCPUs (AMD EPYC).", "r²SCAN single point (24 atoms, 360 k-points): 10 s on 16 vCPUs (AMD EPYC).", "Together these used 8.0 vCPU-minutes."]}}